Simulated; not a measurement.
{"material": "amorphous Al₆₁Ba₃₉ oxynitride with 17% N", "family": "amorphous high-κ oxides", "design": {"base": "Al", "second": "Ba", "second_percent": 39, "third": null, "third_percent": 0, "fourth": null, "fourth_percent": 0, "nitrogen": 17}, "nominal_atomic_percent": {"Al": 27.69, "Ba": 17.71, "N": 9.28, "O": 45.32}, "method": "One cell of this glass, which learned potentials quenched from the melt and DFT then relaxed. One cell's values scatter about the glass's. Springs kept the hot anions from pairing. So fast a quench leaves more disorder than a real glass has, and the composition may really crystallise or unmix. VASP then calculated the cells in r²SCAN+rVV10 at one k-point, without spin. A cell counts as relaxed if no force is over 0.15 eV/Å. A learned potential proposes how the ions follow a strain or a field, and directions in which it slides are pinned. That can leave one cell's modulus a fifth too high. The moduli are Voigt's averages, an upper bound. Neighbours are counted within 1.32 times the cation's usual distance to its three nearest anions, and their means are over the cations. The mean bond length averages each kind of bond's median. The formation energy is from the elements' crystals and molecules, whose runs had their own cutoff and k-meshes, with no correction. The electrons' responses are plain r²SCAN's. The spectrum is of independent electrons on a finer mesh, with the empty bands raised by HSE06's shift. Tauc's line is fitted where α is 30,000 to 200,000 per cm, and no gap is given where it ends well below the cells' lowest transitions. The index is at 633 nm, from ε∞ in a finite field, with that spectrum's dispersion.", "check_against_measurements": {"summary": "Against measurements on dense films and bulk glasses of oxides and oxynitrides, this method's mean error, and its root-mean-square error in a change, were: density 1% low and 5% (45 cases); Young's modulus 18% low and 21% (29 cases); index 1% high and 3% (34 cases); dielectric constant κ 3% low and 37% (76 cases); Tauc gap 13% low and 23% (31 cases, and 1 with no value). Over amorphous materials of all sorts, they were 1% high and 2% for 50 bond lengths, and 1% high and 13% for 53 coordination numbers. No formation energy or thermal conductivity was compared.", "properties": {"density": {"bar": "met", "least_change_taken_as_resolved": "12%"}, "Young's modulus": {"bar": "missed, with an error in a change of 21% (23% among films), against a bar of 11% and 64% for predicting no change", "least_change_taken_as_resolved": "26%"}, "refractive index": {"bar": "missed, with an error in a change of 4.1% among films, against a bar of 3.5% and 19% for predicting no change", "least_change_taken_as_resolved": "7%"}, "dielectric constant κ": {"bar": "missed, with an error in a change of 37% (45% among films), against a bar of 15% and 90% for predicting no change", "least_change_taken_as_resolved": "57%"}, "Tauc gap": {"bar": "missed, with an error in a change of 23%, against a bar of 9% and 39% for predicting no change", "least_change_taken_as_resolved": "26%"}, "mean bond length": {"bar": "missed, with an error in a change of 2.7% among films, against a bar of 2% and 22% for predicting no change", "least_change_taken_as_resolved": "4%"}, "mean coordination number": {"bar": "missed, with an error in a change of 13% (15% among films), against a bar of 10% and 69% for predicting no change", "least_change_taken_as_resolved": "17%"}}}, "atoms_in_the_cell": {"Al": 27, "Ba": 17, "N": 9, "O": 44}, "density_g_per_cm3": 4.291, "youngs_modulus_gpa": 80.877, "mean_coordination": 4.955, "mean_bond_length_angstrom": 2.27, "formation_energy_ev_per_atom": -2.839, "static_dielectric_constant": 12.772, "refractive_index": 1.827, "tauc_gap_ev": 3.944, "bulk_modulus_gpa": 71.63, "shear_modulus_gpa": 30.826, "electronic_dielectric_constant": 3.237, "hse06_gap_between_levels_at_gamma_ev": 3.177, "failures": [], "structure_from_the_learned_potential": {"cubic_cell_side_angstrom": 11.472, "positions_angstrom": {"Al": [[7.6, 3.493, 6.65], [10.654, 9.776, 0.11], [0.884, 0.726, 4.855], [9.074, 4.576, 1.564], [3.807, 8.968, 7.506], [6.436, 5.258, 0.47], [7.765, 5.685, 8.91], [5.288, 9.933, 1.483], [3.682, 10.868, 3.96], [9.958, 0.607, 9.782], [7.479, 3.098, 9.943], [1.134, 7.697, 9.417], [7.738, 10.342, 0.972], [3.367, 0.533, 6.621], [9.008, 5.922, 4.61], [2.764, 5.504, 0.163], [8.357, 7.401, 0.178], [10.215, 6.971, 7.427], [6.199, 1.592, 5.713], [4.564, 6.955, 1.472], [0.8, 2.183, 7.574], [6.641, 10.673, 4.076], [6.734, 7.743, 2.818], [4.188, 8.448, 4.516], [9.454, 1.483, 0.594], [3.054, 6.136, 3.576], [9.404, 8.914, 9.466]], "Ba": [[3.48, 2.719, 9.84], [0.166, 6.73, 1.876], [11.108, 4.635, 9.973], [10.03, 10.313, 3.262], [6.026, 4.697, 3.86], [5.347, 7.724, 10.019], [9.588, 11.267, 6.75], [5.792, 1.677, 1.332], [1.632, 10.989, 9.238], [0.638, 4.754, 5.67], [6.346, 0.029, 9.026], [1.132, 8.537, 5.832], [4.179, 5.098, 6.992], [7.102, 8.204, 6.51], [9.495, 2.426, 3.879], [2.223, 10.007, 1.044], [1.121, 2.003, 1.229]], "N": [[11.254, 8.867, 10.044], [8.905, 9.174, 0.248], [6.81, 9.615, 2.523], [4.632, 5.508, 0.206], [6.767, 6.987, 1.131], [9.995, 3.047, 1.28], [4.847, 7.179, 3.35], [2.454, 1.509, 7.777], [10.711, 0.207, 11.413]], "O": [[6.279, 0.974, 4.057], [4.325, 8.612, 0.855], [2.799, 9.349, 3.841], [8.122, 7.458, 9.849], [0.135, 1.007, 3.311], [1.52, 6.656, 4.17], [4.26, 11.141, 2.31], [8.951, 10.716, 9.202], [11.45, 9.206, 1.602], [8.295, 0.49, 1.544], [11.04, 1.259, 8.558], [6.308, 6.155, 8.026], [3.961, 7.788, 6.145], [5.101, 9.992, 4.72], [2.746, 0.624, 4.832], [9.386, 5.712, 8.256], [8.346, 4.518, 5.457], [0.933, 3.876, 7.984], [0.1, 10.709, 5.335], [3.54, 4.797, 4.555], [7.705, 3.742, 8.339], [0.235, 2.057, 5.856], [7.256, 4.142, 1.625], [7.895, 1.773, 6.283], [9.687, 5.117, 3.204], [5.38, 9.326, 8.132], [2.933, 10.318, 6.89], [2.702, 8.364, 8.774], [9.461, 8.541, 7.69], [7.416, 4.823, 10.508], [6.012, 2.287, 10.34], [9.442, 6.043, 0.602], [7.685, 6.986, 4.1], [1.921, 4.017, 11.466], [8.768, 1.889, 10.35], [1.696, 6.616, 10.727], [2.805, 0.711, 11.142], [5.909, 3.35, 6.016], [10.175, 6.713, 5.654], [6.172, 10.701, 0.147], [5.112, 0.732, 6.727], [0.43, 6.907, 7.957], [7.993, 10.303, 5.071], [2.795, 6.291, 1.811]]}}, "structure_relaxed_by_dft": {"cubic_cell_side_angstrom": 11.463, "positions_angstrom": {"Al": [[7.604, 3.503, 6.664], [10.634, 9.741, 0.124], [0.832, 0.69, 4.835], [9.095, 4.552, 1.569], [3.808, 8.993, 7.506], [6.454, 5.252, 0.473], [7.784, 5.689, 8.909], [5.273, 9.945, 1.485], [3.657, 10.874, 3.956], [9.911, 0.574, 9.788], [7.478, 3.111, 9.953], [1.15, 7.688, 9.414], [7.731, 10.354, 1.033], [3.311, 0.555, 6.606], [9.028, 5.895, 4.596], [2.802, 5.492, 0.152], [8.372, 7.407, 0.228], [10.255, 6.938, 7.393], [6.161, 1.627, 5.729], [4.61, 6.954, 1.456], [0.708, 2.171, 7.55], [6.616, 10.711, 4.08], [6.732, 7.753, 2.83], [4.194, 8.459, 4.514], [9.446, 1.462, 0.608], [3.094, 6.129, 3.559], [9.43, 8.866, 9.397]], "Ba": [[3.462, 2.724, 9.77], [0.204, 6.707, 1.838], [11.11, 4.633, 9.964], [10.009, 10.18, 3.28], [6.046, 4.682, 3.866], [5.402, 7.775, 10.018], [9.577, 11.286, 6.742], [5.732, 1.702, 1.322], [1.585, 10.98, 9.212], [0.636, 4.668, 5.547], [6.35, 0.072, 9.018], [1.14, 8.502, 5.819], [4.177, 5.165, 6.994], [7.118, 8.244, 6.506], [9.399, 2.339, 3.853], [2.222, 10.014, 1.021], [1.095, 1.981, 1.222]], "N": [[11.235, 8.834, 10.049], [8.92, 9.149, 0.437], [6.774, 9.626, 2.55], [4.663, 5.518, 0.159], [6.745, 6.986, 1.143], [10.022, 3.032, 1.257], [4.86, 7.177, 3.355], [2.367, 1.511, 7.758], [10.683, 0.182, 11.408]], "O": [[6.276, 1.024, 4.064], [4.325, 8.615, 0.859], [2.802, 9.342, 3.831], [8.158, 7.502, 9.871], [0.077, 0.939, 3.286], [1.55, 6.637, 4.147], [4.244, 11.156, 2.311], [8.932, 10.65, 9.206], [0.033, 9.182, 1.592], [8.292, 0.509, 1.598], [10.98, 1.244, 8.568], [6.336, 6.19, 8.024], [3.979, 7.803, 6.149], [5.084, 10.02, 4.726], [2.696, 0.629, 4.818], [9.399, 5.733, 8.264], [8.344, 4.505, 5.448], [0.794, 3.875, 7.905], [0.083, 10.658, 5.343], [3.559, 4.76, 4.516], [7.732, 3.756, 8.352], [0.128, 1.994, 5.837], [7.274, 4.13, 1.627], [7.853, 1.774, 6.317], [9.714, 5.066, 3.209], [5.389, 9.362, 8.118], [2.916, 10.323, 6.876], [2.713, 8.393, 8.789], [9.504, 8.52, 7.631], [7.442, 4.842, 10.506], [5.99, 2.325, 10.332], [9.438, 6.028, 0.624], [7.724, 6.991, 4.087], [1.949, 3.999, 11.461], [8.716, 1.848, 10.362], [1.724, 6.594, 10.702], [2.826, 0.721, 11.094], [5.903, 3.388, 6.054], [10.217, 6.67, 5.628], [6.186, 10.703, 0.16], [5.051, 0.772, 6.72], [0.466, 6.906, 7.949], [7.974, 10.335, 5.071], [2.842, 6.272, 1.799]]}}, "run_times": ["melt and quench on the learned potential PET-MAD-S 1.6 (with VASP's single points, to correct its pressure), 6 runs (97 to 99 atoms): 3,490 to 7,146 s each on 4 vCPUs (AMD EPYC, Intel Xeon).", "r²SCAN+rVV10 relaxation in VASP, 6 runs (97 to 99 atoms): 329 to 2,813 s each on 16 vCPUs (AMD EPYC, Intel Xeon).", "r²SCAN response to a field in VASP, 4 runs (97 to 99 atoms): 958 to 1,613 s each on 16 vCPUs (AMD EPYC, Intel Xeon).", "r²SCAN+rVV10 force constants in VASP, 4 runs (97 to 99 atoms): 617 to 825 s each on 16 vCPUs (AMD EPYC).", "r²SCAN+rVV10 elastic constants in VASP, 6 runs (97 to 99 atoms): 789 to 2,409 s each on 16 vCPUs (AMD EPYC, Intel Xeon).", "HSE06 levels in VASP, 4 runs (97 to 99 atoms): 201 to 242 s each on 16 vCPUs (AMD EPYC).", "r²SCAN optical spectrum in VASP, 4 runs (97 to 99 atoms): 497 to 1,144 s each on 16 vCPUs (AMD EPYC, Intel Xeon)."]}